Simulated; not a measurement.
{"formula": "RbLu(SO4)2", "space_group": "P2/c", "property": "electric field gradients and quadrupole couplings", "method": {"name": "r²SCAN", "program": "dft", "known_error": "In our tests on 74 crystals, 83 quadrupole couplings of various elements lay typically 10% from the measured ones, and within 25% four times in five, though small ones can be far off."}, "notes": ["The gradients are for atoms at rest. Vzz is the tensor's principal value of largest size. A coupling is the size of eQVzz/h, for the isotope's tabulated quadrupole moment Q (Stone, IAEA, INDC(NDS)-0833, 2021). A site's number counts its element's sites in the structure's order.", "Spin–orbit coupling is left out, which can move the gradients at and beside Lu. In our tests it moved some heavy elements' by next to nothing, and Bi's in Bi₂Se₃ by over half.", "The remaining notes are on the crystal's structure and ground state.", "The gap in r²SCAN is typically 20 to 30% too narrow, by our tests."], "caution": "Some of these results are doubtful; see the notes after them.", "structure": {"cell": {"a": 8.791, "b": 5.081, "c": 7.591, "beta": 95.73}, "sites": [["Rb", "2e", 0, 0.1866, 0.25], ["Lu", "2f", 0.5, 0.1025, 0.25], ["S", "4g", 0.286, 0.3228, 0.8424], ["O", "4g", 0.1441, 0.3166, 0.9234], ["O", "4g", 0.2812, 0.1515, 0.6832], ["O", "4g", 0.3257, 0.4044, 0.2971], ["O", "4g", 0.4191, 0.2077, 0.9597]], "relaxed_in": "r²SCAN", "starting_structure": "a calculated one from the Materials Project"}, "values": {"sites": {"Rb": {"Vzz_1e21_V_per_m2": 2.88, "asymmetry": 0.63, "Vzz_axis": "at 56° to its shortest bond (to O)", "isotope": "87Rb", "quadrupole_coupling_size_MHz": 9.29, "highest_NQR_line_MHz": 4.95}, "Lu": {"Vzz_1e21_V_per_m2": -7.1, "asymmetry": 0.89, "isotope": "175Lu", "quadrupole_coupling_size_MHz": 599, "highest_NQR_line_MHz": 118}, "S": {"Vzz_1e21_V_per_m2": -2.95, "asymmetry": 0.95, "isotope": "33S", "quadrupole_coupling_size_MHz": 4.94, "highest_NQR_line_MHz": 2.82}, "O1": {"Vzz_1e21_V_per_m2": 12.7, "asymmetry": 0.12, "isotope": "17O", "quadrupole_coupling_size_MHz": 7.84, "highest_NQR_line_MHz": 2.35}, "O2": {"Vzz_1e21_V_per_m2": 12.9, "asymmetry": 0.16, "isotope": "17O", "quadrupole_coupling_size_MHz": 8.01, "highest_NQR_line_MHz": 2.39}, "O3": {"Vzz_1e21_V_per_m2": 14.0, "asymmetry": 0.06, "isotope": "17O", "quadrupole_coupling_size_MHz": 8.66, "highest_NQR_line_MHz": 2.6}, "O4": {"Vzz_1e21_V_per_m2": 13.5, "asymmetry": 0.25, "isotope": "17O", "quadrupole_coupling_size_MHz": 8.35, "highest_NQR_line_MHz": 2.48}}}, "ground_state": {"method": "r²SCAN", "program": "dft", "energy_above_hull_meV_per_atom": 0, "magnetic_order": "none"}, "notes_on_the_results": {"notes": ["Where the asymmetry is near 1, Vzz's sign and axis say little."]}, "run_times": {"this_property": ["r²SCAN single point with electric field gradients (24 atoms, 120 k-points): 9 s on 16 vCPUs (AMD EPYC)."]}}